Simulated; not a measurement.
{"formula": "RbSr2Cr2F11", "space_group": "I4/mmm", "property": "Bader charges", "method": {"name": "r²SCAN+U (U = 1 eV on Cr), with Bader's analysis of the density", "program": "our DFT code", "known_error": "In our tests on over 100 crystals, our DFT code's and VASP's mean charges of an element differed by 0.01 e in the median, and by about 0.3 e at most, in perchlorates, where our DFT code's match a calculation with all the electrons."}, "notes": ["A Bader charge is not an oxidation state: in a salt it's usually smaller, and in an alloy it also counts how the atoms share the space.", "Our own script averages the atoms' charges, and gives any maximum of the density on a bond between two like atoms of a non-metal or metalloid to those atoms.", "The remaining notes are on the crystal's structure and ground state.", "In our tests on five chlorides and bromides, the gap in r²SCAN with a U was up to 1.5 eV too narrow. We have tested no fluoride, whose gap may be several eV too narrow.", "r²SCAN+U can choose the wrong magnetic order, or give one to a crystal that really has none."], "values": {"mean_charges_e": {"Rb": 0.94, "Sr": 1.75, "Cr": 2.03, "F": -0.77}, "mean_basin_volumes_Å3": {"Rb": 27.3, "Sr": 16.2, "Cr": 7.4, "F": 14.4}}, "structure": {"cell": {"a": 5.726, "c": 14.971}, "sites": [["Rb", "2a", 0, 0, 0], ["Sr", "4d", 0, 0.5, 0.25], ["Cr", "4e", 0, 0, 0.3727], ["F", "2b", 0, 0, 0.5], ["F", "4e", 0, 0, 0.2472], ["F", "16m", 0.2343, 0.2343, 0.3624]], "relaxed_in": "r²SCAN+U (U = 1 eV on Cr)", "starting_structure": "a calculated one, made by putting other elements into a structure from the Materials Project or the Crystallography Open Database and relaxing it with the learned potential PET-OMat"}, "ground_state": {"method": "r²SCAN+U", "program": "our DFT code", "energy_above_hull_meV_per_atom": 4, "magnetic_order": "antiferromagnetic"}, "notes_on_the_results": {"notes": ["The basins leave out 5% of the cell, where the density is under 0.001 electrons per bohr³."]}, "run_times": {"this_property": ["Our DFT code, r²SCAN+U single point with Bader charges (16 atoms, 147 k-points, spin-polarised): 1.8 min on 4 vCPUs (Intel Xeon)."]}}